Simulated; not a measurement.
{"step": "Rh(hfac)(CO)* → Rh(CO)* + hfac*", "abbreviations": {"hfac": "hexafluoroacetylacetonate, C5HO2F6"}, "face": "Rh(111)", "about": "Part of a network of reactions for the thermal atomic layer deposition of Rh on itself. The slab was cut from the crystal at rev-vdW-DF2's lattice (a = 3.811 Å), and is 6.6 Å thick, with its lowest 50% of atoms held. In rev-vdW-DF2's tests of this slab with Cl, CO and an adatom, a finer k-mesh than the energies' moved an energy of adsorption by up to 0.01 eV (0.6%), a wider cell (where the site was the same) by 0.04 eV (2.1%), and more held layers by 0.06 eV (3.0%), where the percentages are of those energies' mean size. The clean slab has no moment in rev-vdW-DF2, but r²SCAN+rVV10 has a magnetic state that is 3 meV an atom lower, which isn't used.", "method": "Plane-wave PAW DFT in our DFT code. rev-vdW-DF2 made the structures and vibrations, from starts that learned potentials proposed, and r²SCAN+rVV10, optB88-vdW and RPBE are single points on those structures. optB88-vdW is close kin to rev-vdW-DF2, so their agreement shows little, and RPBE has no dispersion, so it binds large fragments too weakly. A star marks what is adsorbed. Each fragment is alone in its cell on a clean face, where a film that grows is crowded and rough. Energies are electronic, with no zero-point energy unless they say so. The slab is Rh100, with its lowest 50 atoms held, in a cell of 1.57 nm² by 25 Å, with a dipole correction. Its k-mesh is 2×2 shifted for structures and 3×3 for energies, which are extrapolated from a Gaussian smearing of 0.2 eV. Each energy had a search for lower electronic states. rev-vdW-DF2's also tested for a magnet, and the other methods have spin only where it found one. Wavenumbers are with the slab held still, so by the reduced mass the stretch of a bond to one of its atoms is too low, by up to about half where that atom is much the lighter. Reactants and products are each at their lowest found, and apart, from runs that aren't among those timed here. Atoms count as bonded within 1.22 times the sum of their covalent radii plus 0.1 Å, and hollows of different stacking aren't told apart.", "search": "The learned potential PET-MAD began 32 scans, and refined the lowest, which it also tried at 24 other places. Another learned potential climbed from 32 copies of the lowest tops. DFT tried 3 of the lowest paths, and a lower one may exist. Moves between sites and conformers are taken to be faster than the step. One calculator jumped between all these structures, which is the likely cause of any warning on its trajectory's energy.", "known_errors": ["Against 15 barriers of small molecules on Ru, Rh, Ir and NiAl, derived from measurements (three are those of functionals that match molecular beams, one of them RPBE), the mean absolute error was 0.41 eV (46% of the mean size) in rev-vdW-DF2, 0.50 (55%) in r²SCAN+rVV10, 0.35 (39%) in optB88-vdW and 0.16 (18%) in RPBE. On average rev-vdW-DF2 put the 7 from the gas 0.56 eV (77%) too low, the 5 splittings on the surface 0.29 eV (31%) too low and the 3 recombinations 0.28 eV (22%) too high. In rev-vdW-DF2, 29 differences between them of over 0.2 eV (0.87 on average) were 58% off, and 86% had the right sign. So rev-vdW-DF2 missed our pass mark (0.2 eV and 25%, with differences under 50% off and 85% right in sign). RPBE met it. Trends between faces are barely tested. No measured case had a halogen, a precursor or a large ligand, or was on Mo or a silicide.", "In all 26 whole reactions that were checked against tabulated enthalpies (of metal halides, carbonyls and RuO₄), all four methods put the way from the gaseous precursor to the film too far uphill, by a mean 1.6 to 1.9 eV a molecule (47% to 57% of the mean size). Their spread doesn't show this error, and how it's shared among the steps is unknown.", "A random 162 steps were searched again on PET-MAD alone, about three times as hard and from another seed. In rev-vdW-DF2 its top was over 0.1 eV lower (about 14% of a typical barrier) in 24, and that much higher in 11. Only 10 of the lower ones were converged saddles that lead to the products, and those were at most 0.5 eV lower.", "As a test of the program alone, VASP made r²SCAN+rVV10 single points on the same structures for 1099 steps of smaller fragments without spin. Its barriers differed from our DFT code's by a mean 0.004 eV (0.6% of their mean size), and by at most 0.03."], "outcome": "The top is a saddle that was converged on DFT's forces, with a negative curvature along its mode. DFT relaxations from its two sides gave the structures before and after it. Those could stop at 0.05 eV/Å, so either may be a shelf and no true minimum.", "top_above_the_reactants_eV": {"r²SCAN+rVV10": 0.6, "optB88-vdW": 0.72, "RPBE": 0.81}, "reaction_energy_eV": {"rev-vdW-DF2": 0.21, "r²SCAN+rVV10": 0.14, "optB88-vdW": 0.28, "RPBE": 0.25, "range": "0.14 eV, 64% of their mean size (0.14 eV without RPBE)", "signs": "agree"}, "rates": {"about": "By transition-state theory, at kT/h over the highest in free energy of the top and the two sides, with no tunnelling, diffusion or count of equivalent paths. Where two fragments meet, a constant is per site, and is to be multiplied by both coverages. The adsorbate's atoms vibrate harmonically on a rigid slab, with imaginary modes and those under 50 cm⁻¹ raised to that, which understates the entropy of what is loosely bound.", "°C": [200, 300, 400], "forward": {"rev-vdW-DF2_zero_point_change_to_the_top_eV": -0.03, "rev-vdW-DF2_prefactor_over_the_top_at_300_°C_per_s": "3.3e+12", "log10_rate_constant_per_s": {"rev-vdW-DF2": [5.8, 7.0, 7.9], "r²SCAN+rVV10": [6.5, 7.6, 8.3], "optB88-vdW": [5.1, 6.4, 7.4], "RPBE": [4.2, 5.7, 6.7], "range": [2.3, 1.9, 1.6], "range_without_RPBE": [1.4, 1.2, 0.9]}}, "backward": {"rev-vdW-DF2_zero_point_change_to_the_top_eV": -0.01, "rev-vdW-DF2_prefactor_over_the_top_at_300_°C_per_s": "3.2e+12", "log10_rate_constant_per_s": {"rev-vdW-DF2": [7.8, 8.7, 9.2], "r²SCAN+rVV10": [7.8, 8.6, 9.2], "optB88-vdW": [7.9, 8.7, 9.3], "RPBE": [6.7, 7.7, 8.4], "range": [1.2, 1.0, 0.9], "range_without_RPBE": [0.1, 0.1, 0.1]}}}, "in_rev-vdW-DF2": {"apart": {"Rh(hfac)(CO)*": "Rh to 3 Rh; C to 1 Rh (×3); O to 1 Rh", "Rh(CO)*": "Rh to 3 Rh; C to 1 Rh", "hfac*": "O to 1 Rh; C to 1 Rh (×3); O to 2 Rh"}, "along_the_path": {"before": {"eV_against_the_top_on_the_structures_mesh": -0.64, "parting_Rh1–O9_Å": 2.1, "bonded": "Rh to 3 Rh; C to 1 Rh (×3); O to 1 Rh (×2); C to 2 Rh"}, "top": {"eV_against_the_top_on_the_structures_mesh": 0.0, "parting_Rh1–O9_Å": 2.77, "bonded": "Rh to 4 Rh; C to 1 Rh (×4); O to 1 Rh; O to 2 Rh"}, "after": {"eV_against_the_top_on_the_structures_mesh": -0.35, "parting_Rh1–O9_Å": 3.71, "bonded": "Rh to 3 Rh; C to 1 Rh (×4); O to 1 Rh; O to 2 Rh"}}, "at_the_top": {"bonds_to_the_slab_Å": {"Rh1–Rh(s)": [2.46, 2.65, 3.1, 3.13], "C2–Rh(s)": [2.0], "O4–Rh(s)": [2.09], "C5–Rh(s)": [2.16], "C6–Rh(s)": [2.21], "C8–Rh(s)": [2.1], "O9–Rh(s)": [2.16, 2.35]}, "own_bonds_Å": {"Rh1–C2": 1.92, "C2–O3": 1.18, "O4–C5": 1.33, "C5–C6": 1.45, "C6–C8": 1.48, "C8–O9": 1.38, "C8–C10": 1.54, "C10–F11": 1.35, "C10–F12": 1.36, "C10–F13": 1.35, "C5–C14": 1.54, "C14–F15": 1.35, "C14–F16": 1.36, "C14–F17": 1.36}, "bader_charge_e": -1.11, "bader_charges_e": {"Rh1": 0.26, "C2": 0.83, "O3": -1.07, "O4": -1.0, "C5": 0.63, "C6": -0.09, "C8": 0.51, "O9": -0.97, "C10": 1.74, "F11": -0.64, "F12": -0.61, "F13": -0.64, "C14": 1.73, "F15": -0.61, "F16": -0.64, "F17": -0.64}, "work_function_eV": {"clean": 5.42, "with_it": 5.59}, "d_band_centre_of_the_bonded_atoms_when_clean_eV": -1.77, "largest_move_of_a_slab_atom_Å": 0.18, "wavenumbers_cm-1": "63i 40 48 53 58 60 63 82 88 101 149 167 189 202 208 227 229 293 304 351 361 364 376 396 434 446 488 505 508 542 556 610 638 679 721 761 787 890 961 1005 1058 1069 1085 1098 1153 1184 1199 1271 1386 1776 3060", "structure_Å": "Rh1 0.00 0.00 2.12; C2 -0.56 -1.83 2.04; O3 -0.74 -2.64 2.88; O4 -3.40 -0.58 2.01; C5 -4.38 0.30 2.17; C6 -4.25 1.75 2.13; H7 -5.09 2.27 2.60; C8 -3.06 2.61 2.02; O9 -1.81 2.07 1.80; C10 -3.00 3.70 3.10; F11 -2.00 4.59 2.88; F12 -2.76 3.13 4.31; F13 -4.16 4.38 3.20; C14 -5.51 -0.22 3.08; F15 -5.04 -0.31 4.35; F16 -5.92 -1.46 2.72; F17 -6.60 0.58 3.11; Rh(s) -0.79 -1.49 0.08; Rh(s) -2.07 0.91 0.00; Rh(s) 1.89 -1.39 0.06; Rh(s) 0.60 0.95 -0.06; Rh(s) -3.50 -1.39 0.09; Rh(s) -4.89 0.95 0.17; Rh(s) -3.50 3.29 0.08; Rh(s) -0.79 3.26 0.06"}}, "notes": ["Whatever has over nine atoms other than H is in a wider cell than the rest. Each energy is taken against its own cell's clean slab."], "run_times": ["a search for a fragment's poses with the learned potential PET-MAD (117 atoms): 1,202 s on 16 vCPUs (AMD EPYC).", "a search for a step's saddles with the learned potential PET-MAD (117 atoms): 2,930 s on 16 vCPUs (AMD EPYC).", "rev-vdW-DF2 search for a saddle and its ends in our DFT code, with the learned potential PET-MAD choosing the steps, 2 runs (117 atoms): 2,034 to 7,824 s each on 16 vCPUs (AMD EPYC, Intel Xeon).", "rev-vdW-DF2 relaxation of a slab in our DFT code (100 atoms): 59 s on 16 vCPUs (AMD EPYC).", "rev-vdW-DF2 single point on a slab in our DFT code, with a search for lower electronic states, 3 runs (100 to 117 atoms): 37 to 1,012 s each on 16 vCPUs (AMD EPYC).", "r²SCAN+rVV10 single point on a slab in our DFT code, with a search for lower electronic states, 2 runs (100 to 117 atoms): 352 to 397 s each on 16 vCPUs (AMD EPYC).", "optB88-vdW single point on a slab in our DFT code, with a search for lower electronic states, 2 runs (100 to 117 atoms): 75 to 357 s each on 16 vCPUs (AMD EPYC, Intel Xeon).", "RPBE single point on a slab in our DFT code, with a search for lower electronic states, 2 runs (100 to 117 atoms): 57 to 132 s each on 16 vCPUs (AMD EPYC, Intel Xeon).", "searches for saddles and their ends with a learned potential, and not DFT (117 atoms): 36 s on one shared H100.", "rev-vdW-DF2 force constants of an adsorbate by finite differences in our DFT code, 3 runs (117 atoms): 1,857 to 3,279 s each on 16 vCPUs (Intel Xeon)."]}